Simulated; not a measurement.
{"formula": "HgCdSe2", "space_group": "Pmn2_1", "property": "Seebeck coefficient against doping and temperature", "of": {"carriers": "electrons"}, "method": {"name": "Boltzmann equation at a constant relaxation time, on HSE06's bands with spin–orbit coupling, as our own script fitted them to its levels and r²SCAN's", "program": "The DFT code and BoltzTraP2 26.3.1", "known_error": "In our tests on five undoped semimetals at 300 K, it had the wrong sign in two, and missed the measured coefficients by 8 to 79 μV/K, while it gave another, Fe₂VAl, a false gap of about 1 eV. In later tests with the DFT code on ScAs and WSi₂, whose bands overlap by over 1 eV, it had the right signs, and missed their small coefficients by up to 7 μV/K. In our tests on 16 doped crystals with gaps under 1 eV in r²SCAN, it missed 66 measured coefficients by 20 μV/K in the median, and nine in ten by under 70."}, "notes": ["BoltzTraP2 interpolated the bands from 122 k-points that symmetry leaves distinct, and misses further points near the edges by about 1 meV.", "The undoped values hang on the gap, and the coefficient above all on the assumption that electrons and holes have the same relaxation time. At 300 and 600 K they hold only for a perfect crystal, since a real one's defects can outnumber so few carriers. At 300 K the coefficient can be tens of μV/K off, since the sums count no state over 18 kT from the Fermi level.", "Each mass is that of one parabolic band with as many electrons and the same conductivity or Seebeck coefficient. Those are of the electrons alone, and count the undoped crystal's own among them.", "The values without an axis are for grains of all orientations side by side.", "While one sign of carrier conducts, the coefficient depends on how the relaxation time changes with energy, and not on its length. The second set of values has scattering in proportion to the density of states, which in doped crystals missed measurements by more, nearly always falling short, and sometimes had the wrong sign.", "The highest power factor is sought among the dopings of 10¹⁷ to 10²¹ per cm³ that give the coefficient the carriers' own sign, and leave the Fermi level within 0.5 eV of the gap.", "Doping only moves the Fermi level in the static crystal's bands, which is crude at 10²¹ per cm³. Phonon drag and polarons are left out, and whether the crystal can be so doped or so heated isn't calculated.", "The remaining notes are on the crystal's structure and ground state.", "The ground state's two gaps alone don't show whether spin–orbit coupling has inverted the bands."], "caution": "Some of these results are doubtful; see the notes after them.", "structure": {"cell": {"a": 4.334, "b": 7.478, "c": 7.086}, "sites": [["Hg", "2a", 0, 0.085, 0], ["Cd", "2a", 0, 0.4171, 0.4987], ["Se", "2a", 0, 0.0841, 0.6236], ["Se", "2a", 0, 0.4206, 0.1254]], "relaxed_in": "r²SCAN+rVV10", "starting_structure": "a calculated one from the Alexandria database"}, "values": {"net_doping_per_cm3": [1e+18, 1e+19, 1e+20, 1e+21], "seebeck_coefficient_microvolt_per_K": {"300 K": [-150, -48, null, null], "600 K": [-238, -94, null, null], "900 K": [-272, -134, null, null]}, "seebeck_coefficient_with_scattering_by_density_of_states_microvolt_per_K": {"300 K": [-99, -16, null, null], "600 K": [-173, -39, null, null], "900 K": [-213, -66, null, null]}, "seebeck_coefficient_by_axis_microvolt_per_K": {"a": {"300 K": [-149, -47, null, null], "600 K": [-236, -92, null, null], "900 K": [-268, -133, null, null]}, "b": {"300 K": [-150, -48, null, null], "600 K": [-238, -93, null, null], "900 K": [-273, -134, null, null]}, "c": {"300 K": [-151, -49, null, null], "600 K": [-240, -95, null, null], "900 K": [-275, -136, null, null]}}, "conductivity_over_relaxation_time_1e18_per_ohm_m_s": {"300 K": [0.4, 2.9, null, null], "600 K": [0.35, 2.8, null, null], "900 K": [0.36, 2.6, null, null]}, "conductivity_over_relaxation_time_by_axis_1e18_per_ohm_m_s": {"a": {"300 K": [0.42, 3.0, null, null], "600 K": [0.37, 2.9, null, null], "900 K": [0.38, 2.7, null, null]}, "b": {"300 K": [0.38, 2.8, null, null], "600 K": [0.34, 2.7, null, null], "900 K": [0.35, 2.5, null, null]}, "c": {"300 K": [0.39, 3.0, null, null], "600 K": [0.35, 2.8, null, null], "900 K": [0.36, 2.7, null, null]}}, "undoped_seebeck_coefficient_microvolt_per_K": {"300 K": -795, "600 K": -405, "900 K": -271}, "undoped_seebeck_coefficient_with_scattering_by_density_of_states_microvolt_per_K": {"300 K": -926, "600 K": -447, "900 K": -288}, "undoped_seebeck_coefficient_by_axis_microvolt_per_K": {"a": {"300 K": -737, "600 K": -389, "900 K": -261}, "b": {"300 K": -803, "600 K": -408, "900 K": -276}, "c": {"300 K": -852, "600 K": -418, "900 K": -278}}, "undoped_conductivity_over_relaxation_time_1e18_per_ohm_m_s": {"300 K": 2e-05, "600 K": 0.014, "900 K": 0.16}, "undoped_conductivity_over_relaxation_time_by_axis_1e18_per_ohm_m_s": {"a": {"300 K": 2.2e-05, "600 K": 0.015, "900 K": 0.16}, "b": {"300 K": 1.9e-05, "600 K": 0.013, "900 K": 0.15}, "c": {"300 K": 1.9e-05, "600 K": 0.014, "900 K": 0.16}}, "undoped_carriers_of_each_sign_per_cm3": {"300 K": 43000000000000.0, "600 K": 3.5e+16, "900 K": 4.5e+17}, "fermi_level_above_the_conduction_band_bottom_eV": {"300 K": [0.05, 0.22, null, null], "600 K": [0.0, 0.21, null, null], "900 K": [-0.05, 0.18, null, null]}, "conductivity_mass_in_electron_masses": {"300 K": [0.071, 0.096, null, null], "600 K": [0.08, 0.1, null, null], "900 K": [0.092, 0.11, null, null]}, "seebeck_mass_in_electron_masses": {"300 K": [0.061, 0.075, null, null], "600 K": [0.067, 0.077, null, null], "900 K": [0.073, 0.081, null, null]}, "highest_power_factor_over_relaxation_time_1e10_W_per_m_K2_s": {"300 K": 0.91, "600 K": 2.6, "900 K": 4.7}, "doping_at_that_power_factor_per_cm3": {"300 K": 1e+18, "600 K": 5e+18, "900 K": 1e+19}, "seebeck_coefficient_at_that_power_factor_microvolt_per_K": {"300 K": -129, "600 K": -131, "900 K": -128}, "gap_of_these_bands_eV": 0.56}, "ground_state": {"method": "r²SCAN+rVV10", "program": "dft", "energy_above_hull_meV_per_atom": 18, "magnetic_order": "none"}, "notes_on_the_results": {"notes": ["The bands are r²SCAN's, corrected by a fit to HSE06's own levels at 39 k-points. Near the edges the fit misses a point that is left out of it by about 5 meV, on average.", "The bands have a gap of 0.56 eV, against a gap of 0.11 eV in r²SCAN with spin–orbit coupling. HSE06 was made self-consistent on a thin k-mesh, which can widen a narrow gap by about 0.05 eV.", "Within 0.3 eV of their bottom, the conduction bands have minima at Γ (one valley).", "The undoped crystal's own electrons and holes change the coefficient by 10 μV/K or more up to 10¹⁸ per cm³ at 900 K, and the second set's often at heavier doping and lower temperature too. Those values hang on the gap, and on giving electrons and holes the same relaxation time.", "A null Seebeck coefficient at one doping is where the Fermi level would lie over 0.5 eV beyond the gap, which wasn't calculated.", "The remaining notes are on the crystal's structure and ground state.", "In r²SCAN+rVV10, a gap as narrow as this crystal's is often half the real one, or less."]}, "run_times": {"this_property": ["r²SCAN single point, 2 runs (8 atoms): 14 s (54 k-points) and 26 s (168 k-points) on 4 vCPUs (AMD EPYC).", "r²SCAN single point with band energies (8 atoms, 90 k-points, bands at 120 k-points): 16 s on 16 vCPUs (AMD EPYC).", "r²SCAN single point with band energies (8 atoms, 90 k-points, bands at 4 k-points): 16 s on 4 vCPUs (AMD EPYC).", "r²SCAN+SOC single point with band energies, 7 runs (8 atoms, 90 k-points): from 14 s (bands at 21 k-points) to 34 s (bands at 52 k-points) on 16 vCPUs (AMD EPYC), summing to 2.5 min.", "Gaussian-process model of a hybrid's correction to the bands, 3 runs: 1 to 2 s each on 4 vCPUs (AMD EPYC), summing to 4 s.", "HSE06+SOC single point with band energies, 2 runs (8 atoms, 16 k-points, light settings): 2.8 min (bands at 12 k-points) and 3.0 min (bands at 18 k-points) on 16 vCPUs (AMD EPYC).", "BoltzTraP2, band interpolation and Boltzmann transport (8 atoms, 14 bands, 122 irreducible k-points): 8 s on 4 vCPUs (AMD EPYC).", "BoltzTraP2, band interpolation and search for valleys (8 atoms, 14 bands, 122 irreducible k-points): 7 s on 4 vCPUs (AMD EPYC).", "Together these used 2.4 vCPU-hours."]}}